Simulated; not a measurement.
{"step": "Ir(MeCp)(chd)* + O* → Ir(MeCp)* + cyclo[CH(O)CHCH2CH2CHCH]*", "covered_by": "O*, 12 in the cell, or 7.4 a nm²", "abbreviations": {"MeCp": "methylcyclopentadienyl, C6H7", "chd": "1,3-cyclohexadiene, C6H8"}, "face": "Ir(111)", "about": "Part of a network of reactions for the thermal atomic layer deposition of Ir on itself. The slab was cut from the crystal at rev-vdW-DF2's lattice (a = 3.859 Å), and is 11.1 Å thick, with its lowest 67% of atoms held. In rev-vdW-DF2's tests of this slab with Cl, CO and an adatom, a finer k-mesh than the energies' moved an energy of adsorption by up to 0.02 eV (1.0%), a wider cell (where the site was the same) by 0.05 eV (2.3%), and more held layers by 0.06 eV (2.9%), where the percentages are of those energies' mean size.", "method": "Plane-wave PAW DFT in our DFT code. rev-vdW-DF2 made the structures and vibrations, from starts that learned potentials proposed, and r²SCAN+rVV10, optB88-vdW and RPBE are single points on those structures. optB88-vdW is close kin to rev-vdW-DF2, so their agreement shows little. RPBE has no dispersion, so it binds large fragments too weakly, to the slab and to each other. A star marks what is adsorbed. Energies are electronic, with no zero-point energy unless they say so. PET-MAD ran with D3 dispersion. The slab is Ir150, with its lowest 100 atoms held, in a cell of 1.61 nm² by 32.5 Å, with a dipole correction. Its k-mesh is 2×2 shifted for structures and 3×3 shifted for energies, which are extrapolated from a Gaussian smearing of 0.2 eV. Each energy had a search for lower electronic states. rev-vdW-DF2's also tested for a magnet, and the other methods have spin only where it found one. In a bond or a structure the slab's atoms are marked (s) and the layer's (l), and z is from the slab's highest atom under the layer alone. Atoms count as bonded within 1.22 times the sum of their covalent radii plus 0.1 Å, and hollows of different stacking aren't told apart. Wavenumbers are with the slab held still, so by the reduced mass the stretch of a bond to one of its atoms is too low, by up to about half where that atom is much the lighter. The layer is held still too, so the stretch of a heavy atom's bond to one of its light atoms can be several times too low. The layer's copies are spectators, and whatever the equation names is added to them. Every structure has that same count, which stay whole on the slab but are arranged anew, and its energy is taken against the layer alone, as its own search arranged it, which needn't be the lowest way. What is added can squeeze the spectators into the rest of a small cell, which can cost more than on a wide face at this coverage. Only a metal atom that is added, bare or in a complex, may bond to spectators, and not if one of its ligands is their like. Any other bond to one counts as another species, and so as another step. Whether such a layer would form, or last at a process's temperature, isn't tested here. Each reactant and product is at its lowest found, in a cell of its own with the whole layer. But Ir(MeCp)(chd)* was sought by landing the free molecule, so a lower form may lie behind a barrier. A path may pass through such a form, and the values still count from the given one.", "the_layer_alone_in_rev-vdW-DF2": {"copies_by_their_bonds": {"O to 3 Ir": 12}}, "search": "The learned potential PET-MAD began 64 scans, and refined the lowest. DFT tried 2 of its lowest paths, and a lower one may exist. Moves between sites, of the spectators too, are taken to be faster than the step.", "known_errors": ["Against 15 barriers of small molecules on Ru, Rh, Ir and NiAl, derived from measurements (three are those of functionals that match molecular beams, one of them RPBE), the mean absolute error was 0.41 eV (46% of the mean size) in rev-vdW-DF2, 0.50 (55%) in r²SCAN+rVV10, 0.35 (39%) in optB88-vdW and 0.16 (18%) in RPBE. On average rev-vdW-DF2 put the 7 from the gas 0.56 eV (77%) too low, the 5 splittings on the surface 0.29 eV (31%) too low and the 3 recombinations 0.28 eV (22%) too high. In rev-vdW-DF2, 29 differences between them of over 0.2 eV (0.87 on average) were 58% off, and 86% had the right sign. So rev-vdW-DF2 missed our pass mark (0.2 eV and 25%, with differences under 50% off and 85% right in sign). RPBE met it. Trends between faces are barely tested. No measured case had a halogen, a precursor or a large ligand, or was on Mo or a silicide.", "In all 26 whole reactions that were checked against tabulated enthalpies (of metal halides, carbonyls and RuO₄), all four methods put the way from the gaseous precursor to the film too far uphill, by a mean 1.6 to 1.9 eV a molecule (47% to 57% of the mean size). Their spread doesn't show this error, and how it's shared among the steps is unknown.", "That check is of clean faces. Among spectators only two values were checked, water's binding among O on Ru and CO's barrier to burning among O on Rh (with 0.44 of a layer, against the measured 0.5), and the mean absolute error was 0.18 eV (20% of the mean size) in rev-vdW-DF2, 0.33 (37%) in r²SCAN+rVV10, 0.18 (21%) in optB88-vdW and 0.27 (30%) in RPBE. These are too few for a pass.", "A lower arrangement may exist. A fragment that is no step's reactant has seldom had such a start.", "Of 161 random states and tops on covered faces, a search twice as long from another seed found one lower by over 0.1 eV for 29 (18%), by 1.12 eV at most, and only a higher one for 25. It found one for 1 of the 2 that had none.", "In 14 random cases with no spin in the narrower cells, VASP's r²SCAN+rVV10 gave the saddles' heights over their two ends within 0.008 eV of this program's on average (1.0% of their mean size), and 0.04 eV at worst."], "outcome": "On the lowest proposed path DFT couldn't converge this step's saddle, so the barrier is only an estimate, which may be too high or too low. The top is no stationary point: DFT relaxed it with its reacting coordinates held where PET-MAD's path was highest, and with springs on any other bond within the adsorbate that was about to part. Its distances from the slab were held too, as a first relaxation slid away from that point or was otherwise unsound. ", "in_rev-vdW-DF2": {"apart": {"Ir(MeCp)(chd)*": "C to 1 Ir", "O*": "O to 3 Ir"}, "at_the_top": {"bonds_to_the_slab_Å": {"C17–Ir(s)": [2.21], "O29–Ir(s)": [2.05, 2.06, 2.11]}, "own_bonds_Å": {"Ir1–C6": 2.28, "C2–C6": 1.49, "Ir1–C7": 2.18, "C6–C7": 1.44, "Ir1–C9": 2.13, "C7–C9": 1.43, "Ir1–C11": 2.18, "C9–C11": 1.46, "Ir1–C13": 2.31, "C6–C13": 1.44, "C11–C13": 1.41, "Ir1–C15": 2.37, "Ir1–C17": 2.11, "C15–C17": 1.5, "Ir1–H18": 1.82, "C17–H18": 1.25, "Ir1–C19": 2.11, "C17–C19": 1.46, "C19–C21": 1.5, "C21–C24": 1.53, "C15–C27": 1.37, "C24–C27": 1.49}, "bader_charge_e": -0.09, "bader_charges_e": {"Ir1": 0.52, "C2": 0.03, "C6": -0.05, "C7": -0.08, "C9": -0.11, "C11": -0.08, "C13": -0.08, "C15": -0.07, "C17": -0.21, "C19": -0.1, "C21": 0.06, "C24": 0.04, "C27": -0.01, "O29": -0.76}, "work_function_eV": {"the_layer_alone": 6.26, "with_it": 4.37}, "wavenumbers_cm-1": "32i 5i 39 46 65 72 92 99 132 155 166 168 193 252 282 289 308 332 355 381 390 448 510 533 557 571 573 623 657 704 792 803 811 822 829 857 864 884 891 902 911 928 967 967 990 992 1000 1008 1017 1036 1048 1098 1147 1166 1215 1225 1227 1240 1292 1321 1327 1337 1352 1361 1382 1391 1401 1424 1424 1433 1458 1528 1890 2907 2912 2926 2929 2961 3004 3043 3050 3113 3132 3138 3146 3151 3154", "to_the_nearest_spectators_Å": ["H20–O(l) 2.03", "H16–O(l) 2.19", "H4–O(l) 2.44"]}}, "notes": ["Some of the clean face's values are from a cell of another width.", "The clean face's top is no saddle."], "doubts": ["Some of these results are doubtful; see the notes after them."], "notes_on_the_results": {"doubts": ["In rev-vdW-DF2 2 of 4 starts of Ir(MeCp)(chd)* didn't stay as they were. The lowest of those became IrH(cyclo[CCHCH2CH2CHCH])(MeCp)*, 0.31 eV below the given state, which may be short-lived."]}, "run_times": ["a search for a fragment's layers with the learned potential PET-MAD (179 atoms): 2,130 s on 16 vCPUs (AMD EPYC).", "anneals by molecular dynamics, and relaxations with a learned potential, and not DFT (162 atoms): 146 s on one shared H100.", "relaxations with a learned potential, and not DFT (162 atoms): 1 s on one shared H100.", "rev-vdW-DF2 relaxation of a slab in our DFT code, 4 runs (162 atoms): 179 to 242 s each on 16 vCPUs (AMD EPYC).", "a run of our DFT code that needed more memory, 3 runs (162 to 191 atoms): 199 to 409 s each on 16 vCPUs (AMD EPYC).", "rev-vdW-DF2 single point on a slab in our DFT code, with a search for lower electronic states, 3 runs (162 to 191 atoms): 723 to 1,487 s each on 32 vCPUs (AMD EPYC, Intel Xeon).", "a search for a fragment's poses with the learned potential PET-MAD (178 atoms): 1,003 s on 16 vCPUs (AMD EPYC).", "a search for a step's saddles with the learned potential PET-MAD, 2 runs (179 to 191 atoms): 8,576 to 9,565 s each on 16 vCPUs (AMD EPYC).", "a search for a fragment's poses among spectators with the learned potential PET-MAD (190 atoms): 1,055 s on 16 vCPUs (Intel Xeon).", "rev-vdW-DF2 search for a saddle and its ends in our DFT code, with the learned potential PET-MAD choosing the steps (191 atoms): 18,185 s on 16 vCPUs (Intel Xeon).", "r²SCAN+rVV10 single point on a slab in our DFT code, with a search for lower electronic states, 2 runs (162 to 191 atoms): 968 to 1,834 s each on 16 vCPUs (AMD EPYC, Intel Xeon).", "optB88-vdW single point on a slab in our DFT code, with a search for lower electronic states, 2 runs (162 to 191 atoms): 267 to 347 s each on 16 vCPUs (AMD EPYC).", "RPBE single point on a slab in our DFT code, with a search for lower electronic states, 2 runs (162 to 191 atoms): 201 to 285 s each on 16 vCPUs (AMD EPYC, Intel Xeon).", "rev-vdW-DF2 single point on a slab in our DFT code, with a search for lower electronic states (162 atoms): 91 s on 16 vCPUs (AMD EPYC).", "rev-vdW-DF2 relaxation of a held top in our DFT code, with the learned potential PET-MAD choosing the steps (191 atoms): 1,193 s on 16 vCPUs (Intel Xeon).", "rev-vdW-DF2 force constants of an adsorbate by finite differences in our DFT code, 5 runs (191 atoms): 2,511 to 4,467 s each on 16 vCPUs (AMD EPYC, Intel Xeon)."]}